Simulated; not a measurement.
{"material": "amorphous Nb₄₅Te₅₅ oxide", "family": "optical oxide films and glasses", "design": {"base": "Te", "second": "Nb", "second_percent": 45, "third": null, "third_percent": 0, "fourth": null, "fourth_percent": 0}, "nominal_atomic_percent": {"Nb": 13.95, "O": 68.99, "Te": 17.05}, "method": "One cell of this glass, which learned potentials quenched from the melt and DFT then relaxed. One cell's values scatter about the glass's. Springs kept the hot anions from pairing. So fast a quench leaves more disorder than a real glass has, and the composition may really crystallise or unmix. VASP then calculated the cells in r²SCAN+rVV10 at one k-point, without spin. A cell counts as relaxed if no force is over 0.15 eV/Å. A learned potential proposes how the ions follow a strain or a field, and directions in which it slides are pinned. That can leave one cell's modulus a fifth too high. The moduli are Voigt's averages, an upper bound. Neighbours are counted within 1.32 times the cation's usual distance to its three nearest anions, and their means are over the cations. The mean bond length averages each kind of bond's median. The formation energy is from the elements' crystals and molecules, whose runs had their own cutoff and k-meshes, with no correction. The electrons' responses are plain r²SCAN's. The spectrum is of independent electrons on a finer mesh, with the empty bands raised by HSE06's shift. Tauc's line is fitted where α is 30,000 to 200,000 per cm, and no gap is given where it ends well below the cells' lowest transitions. The index is at 633 nm, from ε∞ in a finite field, with that spectrum's dispersion.", "check_against_measurements": {"summary": "Against measurements on dense films and bulk glasses of oxides and oxynitrides, this method's mean error, and its root-mean-square error in a change, were: density 1% low and 5% (45 cases); Young's modulus 18% low and 21% (29 cases); index 1% high and 3% (34 cases); dielectric constant κ 3% low and 37% (76 cases); Tauc gap 13% low and 23% (31 cases, and 1 with no value). Over amorphous materials of all sorts, they were 1% high and 2% for 50 bond lengths, and 1% high and 13% for 53 coordination numbers. No formation energy or thermal conductivity was compared.", "properties": {"density": {"bar": "met", "least_change_taken_as_resolved": "12%"}, "Young's modulus": {"bar": "missed, with an error in a change of 21% (23% among films), against a bar of 11% and 64% for predicting no change", "least_change_taken_as_resolved": "26%"}, "refractive index": {"bar": "missed, with an error in a change of 4.1% among films, against a bar of 3.5% and 19% for predicting no change", "least_change_taken_as_resolved": "7%"}, "dielectric constant κ": {"bar": "missed, with an error in a change of 37% (45% among films), against a bar of 15% and 90% for predicting no change", "least_change_taken_as_resolved": "57%"}, "Tauc gap": {"bar": "missed, with an error in a change of 23%, against a bar of 9% and 39% for predicting no change", "least_change_taken_as_resolved": "26%"}, "mean bond length": {"bar": "missed, with an error in a change of 2.7% among films, against a bar of 2% and 22% for predicting no change", "least_change_taken_as_resolved": "4%"}, "mean coordination number": {"bar": "missed, with an error in a change of 13% (15% among films), against a bar of 10% and 69% for predicting no change", "least_change_taken_as_resolved": "17%"}}}, "atoms_in_the_cell": {"Nb": 14, "O": 69, "Te": 17}, "density_g_per_cm3": 4.938, "youngs_modulus_gpa": 51.731, "mean_coordination": 4.774, "mean_bond_length_angstrom": 1.959, "formation_energy_ev_per_atom": -1.95, "bulk_modulus_gpa": 35.59, "shear_modulus_gpa": 20.565, "failures": [], "structure_from_the_learned_potential": {"cubic_cell_side_angstrom": 11.429, "positions_angstrom": {"Nb": [[6.845, 0.358, 4.839], [9.889, 6.081, 1.73], [6.069, 3.678, 3.342], [2.859, 9.392, 1.376], [3.017, 5.507, 4.595], [0.653, 8.724, 9.247], [6.92, 8.692, 9.413], [4.878, 11.189, 10.953], [9.534, 1.822, 5.661], [0.821, 5.568, 7.417], [5.806, 5.688, 10.62], [6.445, 7.513, 1.692], [10.335, 2.214, 8.832], [9.128, 10.123, 7.43]], "O": [[5.676, 5.86, 1.188], [11.42, 1.314, 4.477], [5.498, 11.342, 3.552], [9.805, 6.165, 3.755], [8.152, 0.364, 6.531], [5.499, 3.723, 11.161], [8.456, 0.897, 4.136], [1.931, 10.112, 8.703], [9.303, 0.79, 8.691], [4.894, 8.601, 2.1], [7.848, 8.899, 1.541], [6.07, 2.278, 4.509], [8.235, 2.903, 6.197], [7.647, 5.012, 10.681], [2.94, 0.62, 10.541], [9.959, 3.34, 4.293], [3.626, 7.245, 4.09], [8.955, 3.588, 9.056], [6.344, 10.115, 10.727], [10.891, 1.864, 2.01], [5.074, 0.476, 9.128], [5.372, 4.574, 8.802], [1.281, 3.028, 11.356], [7.357, 10.575, 8.484], [2.246, 1.853, 1.957], [5.986, 1.175, 0.273], [6.707, 7.539, 3.588], [4.669, 4.528, 6.286], [3.86, 5.934, 10.53], [7.267, 3.219, 1.824], [3.747, 9.616, 11.131], [1.309, 10.161, 1.275], [8.132, 6.192, 1.639], [0.644, 1.195, 9.206], [5.159, 7.011, 6.626], [0.297, 7.368, 7.935], [6.506, 6.721, 8.915], [6.259, 7.616, 11.052], [7.127, 9.832, 4.979], [9.547, 9.215, 5.844], [2.484, 7.456, 1.243], [3.006, 9.798, 3.408], [10.382, 7.924, 1.609], [10.543, 0.04, 6.43], [1.981, 7.577, 9.969], [4.61, 4.743, 3.635], [3.601, 9.225, 6.103], [11.204, 4.82, 8.922], [8.18, 8.492, 7.984], [2.914, 4.663, 1.308], [10.903, 4.471, 2.003], [10.592, 9.807, 8.473], [8.143, 6.989, 5.683], [2.14, 4.011, 7.896], [5.178, 9.025, 8.516], [1.923, 0.62, 6.432], [8.658, 8.55, 10.459], [10.273, 2.209, 10.866], [10.192, 5.683, 11.239], [11.195, 8.812, 10.814], [2.615, 3.473, 5.175], [10.758, 2.562, 7.022], [11.211, 5.234, 6.059], [3.965, 11.283, 1.455], [5.658, 0.55, 6.485], [4.668, 2.425, 2.289], [7.418, 4.757, 4.117], [1.573, 5.404, 3.65], [2.383, 6.167, 6.347]], "Te": [[9.357, 5.406, 9.562], [6.684, 0.881, 8.051], [2.365, 0.553, 8.725], [4.545, 8.879, 4.127], [6.136, 5.478, 7.344], [3.17, 2.942, 0.615], [8.361, 8.436, 4.419], [7.082, 2.751, 0.019], [9.494, 9.283, 0.541], [3.808, 0.884, 3.049], [0.174, 3.199, 3.24], [0.665, 11.211, 5.365], [2.17, 6.142, 11.373], [0.297, 1.42, 0.333], [8.977, 5.214, 5.168], [3.422, 3.148, 6.82], [3.836, 8.094, 7.556]]}}, "structure_relaxed_by_dft": {"cubic_cell_side_angstrom": 11.543, "positions_angstrom": {"Nb": [[6.91, 0.393, 4.911], [9.947, 6.091, 1.71], [6.114, 3.699, 3.404], [2.943, 9.453, 1.391], [3.033, 5.588, 4.581], [0.663, 8.844, 9.294], [6.977, 8.784, 9.489], [4.915, 11.303, 11.045], [9.596, 1.91, 5.831], [0.83, 5.742, 7.413], [5.868, 5.772, 10.712], [6.533, 7.61, 1.672], [10.481, 1.977, 9.084], [9.194, 10.238, 7.518]], "O": [[5.726, 5.97, 1.167], [0.002, 1.479, 4.698], [5.58, 11.524, 3.574], [9.868, 6.222, 3.733], [8.214, 0.424, 6.639], [5.5, 3.791, 11.296], [8.534, 0.961, 4.27], [2.004, 10.191, 8.824], [9.388, 0.603, 8.849], [4.987, 8.698, 2.117], [7.97, 8.943, 1.493], [6.154, 2.32, 4.602], [8.323, 3.0, 6.387], [7.65, 5.018, 10.738], [3.005, 0.584, 10.611], [10.006, 3.378, 4.392], [3.773, 7.297, 4.1], [9.288, 3.517, 9.408], [6.393, 10.227, 10.78], [11.066, 1.825, 2.149], [5.102, 0.423, 9.179], [5.384, 4.692, 8.888], [1.283, 2.957, 11.499], [7.374, 10.652, 8.498], [2.291, 1.888, 1.997], [5.99, 1.222, 0.216], [6.831, 7.676, 3.584], [4.742, 4.597, 6.387], [3.9, 6.039, 10.612], [7.249, 3.262, 1.842], [3.824, 9.706, 11.257], [1.374, 10.201, 1.289], [8.193, 6.246, 1.611], [0.697, 1.075, 9.314], [5.225, 7.088, 6.711], [0.44, 7.579, 7.861], [6.556, 6.811, 9.0], [6.35, 7.701, 11.144], [7.208, 9.981, 4.965], [9.541, 9.38, 5.891], [2.575, 7.529, 1.183], [3.091, 9.851, 3.424], [10.454, 7.92, 1.495], [10.612, 0.049, 6.498], [1.933, 7.608, 10.03], [4.637, 4.741, 3.683], [3.699, 9.279, 6.136], [11.338, 5.145, 8.976], [8.263, 8.584, 8.067], [2.939, 4.69, 1.268], [10.859, 4.413, 2.046], [10.723, 9.846, 8.468], [8.256, 7.124, 5.662], [2.151, 4.211, 7.983], [5.229, 9.097, 8.568], [1.872, 0.507, 6.544], [8.737, 8.68, 10.523], [10.427, 1.893, 11.107], [10.244, 5.632, 11.347], [11.283, 8.942, 10.861], [2.622, 3.607, 5.29], [10.779, 2.514, 7.289], [11.283, 5.348, 6.098], [4.021, 11.39, 1.47], [5.724, 0.54, 6.551], [4.719, 2.43, 2.338], [7.464, 4.826, 4.155], [1.602, 5.535, 3.612], [2.412, 6.265, 6.315]], "Te": [[9.496, 5.38, 9.646], [6.702, 0.85, 8.141], [2.427, 0.513, 8.8], [4.624, 8.952, 4.145], [6.181, 5.566, 7.434], [3.194, 2.971, 0.637], [8.438, 8.593, 4.423], [7.072, 2.816, 0.029], [9.609, 9.352, 0.493], [3.886, 0.871, 3.06], [0.09, 3.251, 3.334], [0.592, 11.375, 5.409], [2.211, 6.233, 11.426], [0.408, 1.34, 0.509], [9.025, 5.343, 5.166], [3.424, 3.312, 6.937], [3.892, 8.175, 7.605]]}}, "run_times": ["melt and quench on the learned potential PET-MAD-S 1.6 (with VASP's single points, to correct its pressure), 6 runs (100 atoms): 7,843 to 10,471 s each on 4 vCPUs (AMD EPYC).", "r²SCAN+rVV10 relaxation in VASP, 6 runs (100 atoms): 884 to 2,819 s each on 16 vCPUs (AMD EPYC).", "r²SCAN response to a field in VASP, 4 runs (100 atoms): 1,398 to 3,571 s each on 16 vCPUs (AMD EPYC, Intel Xeon).", "r²SCAN+rVV10 force constants in VASP, 4 runs (100 atoms): 733 to 999 s each on 16 vCPUs (AMD EPYC).", "r²SCAN+rVV10 elastic constants in VASP, 5 runs (100 atoms): 1,028 to 1,475 s each on 16 vCPUs (AMD EPYC, Intel Xeon).", "HSE06 levels in VASP, 4 runs (100 atoms): 266 to 352 s each on 16 vCPUs (AMD EPYC, Intel Xeon).", "r²SCAN optical spectrum in VASP, 4 runs (100 atoms): 853 to 1,168 s each on 16 vCPUs (AMD EPYC).", "r²SCAN response to a field in VASP (again, by damped steps, as the Born charges had missed their sum rule) (100 atoms): 6,060 s on 16 vCPUs (AMD EPYC).", "r²SCAN+rVV10 elastic constants in VASP, with no result: 1,831 s on 16 vCPUs (AMD EPYC)."]}